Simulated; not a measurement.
{"subject": "A step of wet etching: the Ga–N bond of Ga(OH)₂(H₂O)–NHGa(OH)₂(H₂O), attacked in water by H₃PO₄, with 3 further water molecules", "context": "The cluster is a free molecule that stands for one site of GaN, with no lattice to hold it. A metal starts with at most four neighbours here, fewer than it has in many solids, and so may react far more easily than its film. Its levels include its uptake of water, which is taken to be fast, so they aren't like for like with a nonmetal's. It can take up only the case's own few waters, which it shares with any second metal, so it may still have too few. The etchant is met in hot phosphoric acid. Clusters and etchants are crossed systematically, so this needn't be a workable etch, and one step's rate isn't a film's etch rate.", "cluster_smiles": "[OH][Ga]([OH])(<-[OH2])[NH:2][Ga:1]([OH])([OH])<-[OH2]", "etchant_smiles": "[OH:3]P(O)(O)=O", "numbered_atoms": "1 is the centre, 2 leaves it, and 3 or an atom like it attacks. Protons on N, O, S and halogens are free to move, so the names are of the starting forms.", "total_charge": 0, "method": {"search": "A learned potential (OrbMol-v2), with a correction for the solvent that we fitted to DFT, searched at random for the complexes, intermediates and saddles, with protons passing directly or by way of the other molecules. It kept only paths on which the named etchant breaks the named bond, though a water may bind the centre too, and which leave the cluster's other bonds whole. So an attack by another of the molecules, on another bond or on a capping group may be faster. It also left out structures with a further bridge to a metal, which can be much lower. Most of that search ran on a quicker network that we taught to copy the potential, which then refined the lowest. A second search tried more of the waters on each metal, and other ways of sharing them and their protons, at the minima and saddles of the likelier paths, and a third did so again at those that then seemed to decide the barrier. DFT converged those that seemed clearly lower, and ωB97M-V chose among them. B3LYP-D4 binds each of a metal's ligands about 10 kJ/mol more weakly than ωB97M-V. That, and its liking for H₃O⁺, were then allowed for in choosing those forms, the paths and the side wells. All structures are closed shells, so no path by way of radicals, or of the solid's own electrons and holes, was searched.", "structures_and_vibrations": "B3LYP-D4 in PySCF, in a C-PCM continuum of water with SMD's radii (but at least 2 Å for metals), then converged the lowest candidates, followed each saddle downhill to both its ends by relaxations in short steps, and gave the vibrations, by differences of its forces. Its basis is def2-SVP on H to F, and def2-TZVP on heavier atoms without the main groups' f functions, with diffuse functions on N, chalcogens and halogens. Every structure, vibration and energy here is from DFT or beyond. ", "energies": "Final energies are single points by PySCF, in the def2-TZVPD basis with density fitting, in SMD's continuum of water at 25 °C, with SMD18's radii for Br and I and at least 2 Å for each metal. Elements past Kr have def2's scalar-relativistic core potentials, and there is no other relativity, no spin–orbit coupling and no counterpoise correction. The second continuum is C-PCM, with 1.2 times the van der Waals radii (1.32 Å for H, and at least 2.4 Å for metals) and no surface tensions. The values in a vacuum are on the same structures. There most ions with two or more negative charges don't bind their last electrons, which only the basis holds in. CCSD(T) is a composite estimate of its basis limit in a vacuum, with ωB97M-V's solvation energy added: Hartree–Fock in quadruple zeta, MP2's correlation extrapolated from triple and quadruple zeta (both by PySCF), and Psi4's DLPNO-CCSD(T) less its local MP2 in triple zeta, with its normal cut-offs, but for a tight one on pairs and looser ones on triples. The bases are jun-cc-pV(n+d)Z for H, B to F and Al to Cl, cc-pwCVnZ for the d block, and aug-cc-pwCVnZ less its highest diffuse shell for the heavier p block, with core potentials from Cu on. The d block's outer cores and the heavier p block's d shells are correlated, and other cores are frozen. On 14 small reactions of ours, the local approximation was 0.014 eV (0.6% of their mean size) from canonical CCSD(T) on average, and at most 0.04 eV (3%), and bound every complex a little too weakly.", "charges_and_bond_orders": "Charges, Wiberg's bond orders (both in intrinsic atomic orbitals) and frontier levels are ωB97M-V's in SMD. Atoms are numbered by their lines in that point's own structure, and angles are in degrees.", "free_energies": "A free energy adds to each method's energy the zero-point and thermal terms of a rigid rotor and harmonic oscillator, with Grimme's free-rotor entropy for soft modes, at 1 mol/L. Each state is the lowest arrangement that was found for it, with no symmetry number or entropy of conformers, so values are for one bond. Changes of conformer and of hydrogen bonds, the moves of protons away from an intermediate's centre or within the reactants' and products' complexes, and a metal's uptake of water are all taken to be fast.", "barriers_and_rates": "The barrier is the largest rise in free energy along the path, from the separate reactants, their complex, or any intermediate that is reached before that rise's top. B3LYP-D4, with estimated thermal terms, judges which minima off the path are so reached. But where such a minimum seemed deep enough to raise the barrier, and its way in lay within about 30 kJ/mol of that top, ωB97M-V at 25 °C settles it for all methods. Every method's barrier is along the path that is lowest by ωB97M-V, which needn't be its own lowest. Rates are Eyring's, with no tunnelling or recrossing. The continuum is that of pure water at 25 °C at every temperature, which is a rough stand-in for a hot or concentrated bath, and its own entropy is counted in the energy. Bringing molecules together costs a gas's entropy here, so a barrier from the separate reactants probably grows too fast with temperature, by roughly 15 kJ/mol in 100 K, and these rates give no reliable activation energy."}, "known_errors": "These calculations missed their check against measurements, in every method. On 31 measured rates of molecules in water, ωB97M-V's barriers are 13 kJ/mol (17%) off on average, which is over a hundredfold in rate. It orders 49 of 53 clearly different pairs of molecules' rates rightly, but its differences are about as far off as the measured ones are large. Against 19 etch rates of Si, Ge and their compounds, each taken as one site's barrier, it's 27 kJ/mol (30%) off, and orders only 16 of 21 clear pairs rightly, so it doesn't predict selectivities. Its 22 activation energies are 30 kJ/mol (51%) too low on average. No molecule tested an oxidation, fluoride's attack on Si, or any bond of Si or Ge but Si–O, and nothing tested HfO₂, ZrO₂, a low-k film or any III–V compound but AlN. For metals, ωB97M-V's barriers are 15 kJ/mol (29%) too low on average for eight exchanges on dissolved Al and Ga. Against nine etch rates of metals' oxides they are 44 (54%) too low, and order only 8 of 14 clear pairs rightly. In our own tests, three new searches in place of the one, with an earlier and less thorough way of following them up, moved 102 barriers by 4 kJ/mol (6%) on average, 13 of them by over 10, and by at most 26. Converging and vibrating the structures again in a triple-zeta basis on every atom moved 21 smaller cases' barriers by 1.2 kJ/mol (1.4%) on average, and by at most 4. The forces leave out the grid's response. Adding it, on a finer grid, moved 34 structures' free energies by 0.3 kJ/mol on average (0.4% of a typical barrier), and by at most 3.", "separate_reactants": {"about": "The zero of every level is the cluster alone at 1 mol/L, and the etchant together with its waters at 1 mol/L, each in the continuum. The cluster's form has NH₂(Ga)(Ga) and OH(Ga) in place of the named form's NH(Ga)(Ga) and OH₂(Ga), since none was found that is clearly lower by ωB97M-V. Its metal has taken up no more water there, so the other levels include any that it then binds.", "cluster": {"centre": "Ga6", "centre's_charge": 1.39, "centre's_neighbours": [{"atoms": "Ga6–N5", "group": "NH₂(Ga), which leaves", "length_ang": 1.963, "bond_order": 0.54, "charge": -0.96, "hydrogen_bonds_accepted": 0}, {"atoms": "Ga6–O7", "group": "OH₂", "length_ang": 1.975, "bond_order": 0.42, "charge": -0.71, "hydrogen_bonds_accepted": 0, "angle_from_the_leaving_atom": 96}, {"atoms": "Ga6–O8", "group": "OH", "length_ang": 1.833, "bond_order": 0.71, "charge": -0.95, "hydrogen_bonds_accepted": 0, "angle_from_the_leaving_atom": 109}, {"atoms": "Ga6–O9", "group": "OH", "length_ang": 1.825, "bond_order": 0.74, "charge": -0.92, "hydrogen_bonds_accepted": 0, "angle_from_the_leaving_atom": 119}], "highest_filled_eV": -10.765, "lowest_empty_eV": 0.337}, "etchant_with_its_waters": {"molecules": "H₃PO₄ + 3 H₂O", "highest_filled_eV": -11.023, "imaginary_modes_counted_as_real_per_cm": ["14i"]}}, "mechanism": "binding first: the metal takes a new group, beside its waters or in place of one, and the bond breaks afterwards", "lowest_path_found": [{"point": "the reactants' complex", "molecules": "Ga₂H₁₂NO₇⁺ + H₂PO₄⁻ + 2 H₂O", "free_energy_at_25_C_kJ_per_mol": {"ωB97M-V": -23.0, "PBE0-D3(BJ)": -26.9, "r²SCAN-D4": -32.1, "LC-ωPBE-D3(BJ)": -22.5, "ωB97M-V in C-PCM": -3.6}, "energy_without_thermal_terms_by_ωB97M-V_kJ_per_mol": -107.6, "centre": "Ga6", "centre's_charge": 1.32, "centre's_neighbours": [{"atoms": "Ga6–N5", "group": "NH₂(Ga), which leaves", "length_ang": 1.983, "bond_order": 0.5, "charge": -0.95, "hydrogen_bonds_accepted": 0}, {"atoms": "Ga6–O7", "group": "OH₂", "length_ang": 2.137, "bond_order": 0.32, "charge": -0.71, "hydrogen_bonds_accepted": 0, "angle_from_the_leaving_atom": 86}, {"atoms": "Ga6–O8", "group": "OH", "length_ang": 1.865, "bond_order": 0.62, "charge": -0.85, "hydrogen_bonds_accepted": 1, "angle_from_the_leaving_atom": 122}, {"atoms": "Ga6–O9", "group": "OH₂", "length_ang": 2.064, "bond_order": 0.36, "charge": -0.71, "hydrogen_bonds_accepted": 0, "angle_from_the_leaving_atom": 93}, {"atoms": "Ga6–O17", "group": "OH", "length_ang": 1.848, "bond_order": 0.7, "charge": -0.94, "hydrogen_bonds_accepted": 0, "angle_from_the_leaving_atom": 116}]}, {"point": "held point 1", "what": "No lower saddle was found for this part, in which Ga6–O14 forms. In its place this is the structure relaxed with Ga6–O14 held apart, from which DFT falls to the bonded side when it's let go.", "force_left_on_that_bond_eV_per_ang": 0.08, "free_energy_at_25_C_kJ_per_mol": {"ωB97M-V": -3.9, "PBE0-D3(BJ)": -19.2, "r²SCAN-D4": -18.2, "LC-ωPBE-D3(BJ)": -10.0, "ωB97M-V in C-PCM": 6.0}, "energy_without_thermal_terms_by_ωB97M-V_kJ_per_mol": -77.3, "centre": "Ga6", "centre's_charge": 1.4, "centre's_neighbours": [{"atoms": "Ga6–N5", "group": "NH₂(Ga), which leaves", "length_ang": 1.953, "bond_order": 0.54, "charge": -0.95, "hydrogen_bonds_accepted": 0}, {"atoms": "Ga6–O7", "group": "OH", "length_ang": 1.81, "bond_order": 0.78, "charge": -0.93, "hydrogen_bonds_accepted": 0, "angle_from_the_leaving_atom": 117}, {"atoms": "Ga6–O8", "group": "OH₂", "length_ang": 1.926, "bond_order": 0.48, "charge": -0.73, "hydrogen_bonds_accepted": 0, "angle_from_the_leaving_atom": 105}, {"atoms": "Ga6–O9", "group": "OH₂", "length_ang": 1.902, "bond_order": 0.53, "charge": -0.72, "hydrogen_bonds_accepted": 0, "angle_from_the_leaving_atom": 106}, {"atoms": "Ga6–O14", "group": "O(P)", "length_ang": 3.477, "bond_order": 0, "charge": -1.09, "hydrogen_bonds_accepted": 1, "angle_from_the_leaving_atom": 80}], "other_imaginary_modes_counted_as_real_per_cm": ["13i"]}, {"point": "intermediate 1", "what": "an intermediate with the bond whole, and a new group other than water on the metal", "molecules": "Ga₂H₁₂PNO₁₀ + 3 H₂O", "free_energy_at_25_C_kJ_per_mol": {"ωB97M-V": -52.5, "PBE0-D3(BJ)": -54.8, "r²SCAN-D4": -60.6, "LC-ωPBE-D3(BJ)": -51.6, "ωB97M-V in C-PCM": -58.2}, "energy_without_thermal_terms_by_ωB97M-V_kJ_per_mol": -136.4, "centre": "Ga6", "centre's_charge": 1.32, "centre's_neighbours": [{"atoms": "Ga6–N5", "group": "NH₂(Ga), which leaves", "length_ang": 1.97, "bond_order": 0.54, "charge": -0.95, "hydrogen_bonds_accepted": 0}, {"atoms": "Ga6–O7", "group": "OH", "length_ang": 1.839, "bond_order": 0.71, "charge": -0.93, "hydrogen_bonds_accepted": 0, "angle_from_the_leaving_atom": 126}, {"atoms": "Ga6–O8", "group": "OH₂", "length_ang": 2.03, "bond_order": 0.4, "charge": -0.72, "hydrogen_bonds_accepted": 0, "angle_from_the_leaving_atom": 91}, {"atoms": "Ga6–O9", "group": "OH₂", "length_ang": 2.153, "bond_order": 0.3, "charge": -0.71, "hydrogen_bonds_accepted": 0, "angle_from_the_leaving_atom": 87}, {"atoms": "Ga6–O14", "group": "O(P)", "length_ang": 1.881, "bond_order": 0.53, "charge": -0.97, "hydrogen_bonds_accepted": 0, "angle_from_the_leaving_atom": 114}]}, {"point": "saddle 1", "what": "Between the two ends of its descents, Ga6–N5 breaks and H18 moves from O13 to O1.", "unstable_mode_per_cm": "75i", "that_mode_mostly_changes": ["N5–Ga6"], "free_energy_at_25_C_kJ_per_mol": {"ωB97M-V": 17.0, "PBE0-D3(BJ)": 11.1, "r²SCAN-D4": 7.5, "LC-ωPBE-D3(BJ)": 18.1, "ωB97M-V in C-PCM": 17.7}, "energy_without_thermal_terms_by_ωB97M-V_kJ_per_mol": -54.9, "centre": "Ga6", "centre's_charge": 1.36, "centre's_neighbours": [{"atoms": "Ga6–N5", "group": "NH₂(Ga), which leaves", "length_ang": 3.117, "bond_order": 0.08, "charge": -0.99, "hydrogen_bonds_accepted": 1}, {"atoms": "Ga6–O7", "group": "OH", "length_ang": 1.823, "bond_order": 0.73, "charge": -0.93, "hydrogen_bonds_accepted": 0, "angle_from_the_leaving_atom": 70}, {"atoms": "Ga6–O8", "group": "OH₂", "length_ang": 1.951, "bond_order": 0.45, "charge": -0.71, "hydrogen_bonds_accepted": 0, "angle_from_the_leaving_atom": 168}, {"atoms": "Ga6–O9", "group": "OH", "length_ang": 1.853, "bond_order": 0.62, "charge": -0.86, "hydrogen_bonds_accepted": 1, "angle_from_the_leaving_atom": 89}, {"atoms": "Ga6–O14", "group": "O(P)", "length_ang": 1.851, "bond_order": 0.57, "charge": -0.97, "hydrogen_bonds_accepted": 0, "angle_from_the_leaving_atom": 71}], "other_changing_bonds": [{"atoms": "O1–H18", "length_ang": 1.063, "bond_order": 0.58}, {"atoms": "O13–H18", "length_ang": 1.421, "bond_order": 0.25}]}, {"point": "the products' complex", "molecules": "GaH₇PO₈⁻ + GaH₉NO₄⁺ + H₂O", "free_energy_at_25_C_kJ_per_mol": {"ωB97M-V": -59.4, "PBE0-D3(BJ)": -54.3, "r²SCAN-D4": -71.3, "LC-ωPBE-D3(BJ)": -54.4, "ωB97M-V in C-PCM": -59.3}, "energy_without_thermal_terms_by_ωB97M-V_kJ_per_mol": -149.3, "centre": "Ga6", "centre's_charge": 1.33, "centre's_neighbours": [{"atoms": "Ga6–N5", "group": "NH₃(Ga), which leaves", "length_ang": 3.729, "bond_order": 0, "charge": -0.78, "hydrogen_bonds_accepted": 0}, {"atoms": "Ga6–O7", "group": "OH", "length_ang": 1.859, "bond_order": 0.64, "charge": -0.86, "hydrogen_bonds_accepted": 1}, {"atoms": "Ga6–O8", "group": "OH₂", "length_ang": 2.029, "bond_order": 0.39, "charge": -0.73, "hydrogen_bonds_accepted": 0}, {"atoms": "Ga6–O9", "group": "OH", "length_ang": 1.858, "bond_order": 0.65, "charge": -0.88, "hydrogen_bonds_accepted": 1}, {"atoms": "Ga6–O14", "group": "O(P)", "length_ang": 1.889, "bond_order": 0.52, "charge": -0.98, "hydrogen_bonds_accepted": 1}, {"atoms": "Ga6–O17", "group": "OH₂", "length_ang": 2.166, "bond_order": 0.29, "charge": -0.69, "hydrogen_bonds_accepted": 0}]}], "barrier": {"at_25_C_kJ_per_mol": {"ωB97M-V": 69.5, "PBE0-D3(BJ)": 65.9, "r²SCAN-D4": 68.1, "LC-ωPBE-D3(BJ)": 69.7, "ωB97M-V in C-PCM": 75.9}, "range_over_the_methods_kJ_per_mol": 10.0, "that_range_as_percent_of_ωB97M-V's_barrier": 14, "by_ωB97M-V_it_runs": "from intermediate 1 to saddle 1", "its_parts_by_ωB97M-V_kJ_per_mol": {"energy_in_a_vacuum": 77.1, "the_continuum": 4.3, "zero_point_energy": -10.3, "thermal_enthalpy": 0.5, "minus_T_times_entropy": -2.1}, "the_same_rise_by_the_structures'_B3LYP-D4_kJ_per_mol": 70.1}, "rates": [{"celsius": 25, "barrier_by_ωB97M-V_kJ_per_mol": 69.5, "log10_of_the_rate_per_second_with_1_mol_per_L_of_etchant": {"ωB97M-V": 0.6, "PBE0-D3(BJ)": 1.3, "r²SCAN-D4": 0.9, "LC-ωPBE-D3(BJ)": 0.6, "ωB97M-V in C-PCM": -0.5}}, {"celsius": 80, "barrier_by_ωB97M-V_kJ_per_mol": 69.3, "log10_of_the_rate_per_second_with_1_mol_per_L_of_etchant": {"ωB97M-V": 2.6, "PBE0-D3(BJ)": 3.1, "r²SCAN-D4": 2.8, "LC-ωPBE-D3(BJ)": 2.6, "ωB97M-V in C-PCM": 1.7}}, {"celsius": 160, "barrier_by_ωB97M-V_kJ_per_mol": 69.3, "log10_of_the_rate_per_second_with_1_mol_per_L_of_etchant": {"ωB97M-V": 4.6, "PBE0-D3(BJ)": 5.0, "r²SCAN-D4": 4.8, "LC-ωPBE-D3(BJ)": 4.6, "ωB97M-V in C-PCM": 3.8}}], "net_reaction": {"about": "That bond's reaction with the neutral reagent, between separate molecules in the continuum with no explicit water, each at 1 mol/L but for water, which is pure. The form of [OH][Ga]([OH])(<-[OH2])[NH][Ga]([OH])([OH])<-[OH2] that is used has NH₂(Ga)(Ga) and OH(Ga) in place of the named form's NH(Ga)(Ga) and OH₂(Ga), since none was found that is clearly lower by ωB97M-V. The form of [NH2][Ga]([OH])([OH])<-[OH2] that is used has NH₃(Ga) and OH(Ga) in place of the named form's NH₂(Ga) and OH₂(Ga), since none was found that is clearly lower by ωB97M-V. Against eight measured equilibria, ωB97M-V's net reactions are 28 kJ/mol (109%) too favourable for the four in which HF replaces a borate's OH, and 6 (47%) off on average for the rest.", "smiles": "O=P(O)(O)O + [OH][Ga]([OH])(<-[OH2])[NH][Ga]([OH])([OH])<-[OH2] >> O=P(O)(O)[O][Ga]([OH])([OH])<-[OH2] + [NH2][Ga]([OH])([OH])<-[OH2]", "free_energy_at_25_C_kJ_per_mol": {"ωB97M-V": -48.5, "PBE0-D3(BJ)": -45.5, "r²SCAN-D4": -45.5, "LC-ωPBE-D3(BJ)": -48.8, "CCSD(T)": -50.1, "ωB97M-V in C-PCM": -45.3}, "energy_without_thermal_terms_by_ωB97M-V_kJ_per_mol": -42.2}, "starts_in_the_search": 9523, "series": ["M(OH)₂(H₂O)–NHM(OH)₂(H₂O), in which what changes is the element M", "Ga(OH)₂(H₂O)–NHGa(OH)₂(H₂O) with each etchant"], "structures_ang": {"the separate cluster": ["O -0.517 -1.581 -1.218", "Ga 0.485 -1.435 0.378", "O -0.716 -1.233 1.777", "O 1.844 -2.663 0.526", "N 1.234 0.393 0.251", "Ga -0.198 1.701 -0.057", "O -0.881 0.864 -1.710", "O -1.450 1.530 1.270", "O 0.253 3.384 -0.599", "H -0.039 -2.058 -1.913", "H -1.351 -1.961 1.838", "H 1.505 -3.556 0.693", "H -1.798 1.090 -1.943", "H 1.934 0.441 -0.496", "H -0.809 -0.175 -1.631", "H -1.407 0.604 1.590", "H 0.181 4.025 0.124", "H 1.729 0.631 1.117"], "the reactants' complex": ["O 1.282 -0.899 1.835", "Ga 1.145 0.935 1.214", "O -0.571 1.502 1.629", "O 2.390 1.952 2.088", "N 1.367 0.787 -0.713", "Ga -0.072 0.020 -1.842", "O -0.381 2.021 -2.528", "O -1.845 -0.062 -1.271", "O 0.193 -1.875 -1.068", "O -3.081 -1.529 0.398", "P -2.266 -1.788 1.737", "O -2.201 -0.386 2.501", "O -3.027 -2.746 2.590", "O -0.841 -2.183 1.346", "O -1.446 3.144 -0.390", "O 2.721 -2.263 0.003", "O 0.413 -0.441 -3.565", "H 0.390 -1.407 1.729", "H -0.563 2.091 2.400", "H 3.294 1.722 1.825", "H -1.000 2.075 -3.274", "H 2.210 0.224 -0.876", "H -0.793 2.551 -1.780", "H -2.301 0.789 -1.333", "H 1.132 -2.086 -0.854", "H -0.291 -2.013 -0.201", "H -2.575 -0.949 -0.282", "H -1.577 0.301 2.112", "H 1.924 -1.416 1.276", "H -1.146 2.561 0.354", "H -1.141 4.034 -0.159", "H 3.014 -3.167 0.203", "H 3.493 -1.820 -0.384", "H 0.558 -1.396 -3.637", "H 1.592 1.718 -1.079"], "held point 1": ["O -2.407 -0.352 2.026", "Ga -1.641 -0.236 0.347", "O -2.446 -1.203 -1.014", "O -1.457 1.590 -0.046", "N 0.205 -0.922 0.385", "Ga 1.614 0.234 -0.317", "O 2.965 -0.581 -1.204", "O 0.698 1.458 -1.488", "O 2.142 1.346 1.134", "O 0.078 0.171 -3.571", "P 0.134 -1.338 -3.634", "O 0.145 -1.686 -5.208", "O -1.252 -1.967 -3.175", "O 1.285 -2.016 -2.947", "O -0.534 0.137 3.918", "O 0.179 2.955 1.596", "O 2.087 -0.015 3.309", "H -2.801 -1.222 2.193", "H -3.329 -0.879 -1.247", "H -0.186 1.685 -1.056", "H -2.278 2.019 -0.331", "H 0.443 -1.169 1.352", "H 2.528 -1.137 -1.890", "H 0.335 -2.619 -5.402", "H 2.203 0.797 2.001", "H 1.415 2.043 1.329", "H 0.460 0.964 -2.369", "H 0.228 -1.802 -0.142", "H -1.665 -1.623 -2.310", "H -0.737 1.017 4.268", "H -1.227 -0.035 3.224", "H -0.522 2.499 1.055", "H -0.094 2.841 2.520", "H 1.114 -0.006 3.522", "H 2.316 -0.947 3.170"], "intermediate 1": ["O 1.801 -1.188 0.352", "Ga 0.688 -1.230 1.856", "O -0.890 -2.193 1.544", "O 1.489 -1.913 3.364", "N 0.087 0.639 1.981", "Ga -1.111 1.235 0.535", "O -2.387 2.553 0.673", "O 0.330 2.445 -0.228", "O -2.568 -0.125 1.348", "O -0.735 0.652 -3.380", "P -0.532 -0.310 -2.257", "O -1.125 -1.712 -2.680", "O 1.011 -0.505 -1.995", "O -1.205 0.052 -0.924", "O 2.759 1.379 0.092", "O -1.005 -3.493 -0.797", "O -0.240 3.204 -2.698", "H 1.277 -0.823 -1.063", "H -1.060 -2.843 2.243", "H 1.260 2.077 -0.193", "H 2.348 -1.498 3.532", "H -0.408 0.750 2.872", "H -2.017 3.414 0.431", "H -1.075 -2.422 -1.952", "H -2.907 0.135 2.220", "H -2.102 -1.000 1.481", "H 0.160 2.772 -1.161", "H 0.905 1.253 2.038", "H -0.938 -3.020 0.080", "H 2.544 0.419 0.189", "H 3.331 1.433 -0.689", "H 2.406 -1.943 0.300", "H -0.192 -4.017 -0.867", "H -0.420 2.292 -3.050", "H 0.523 3.529 -3.200"], "saddle 1": ["O 2.687 -1.697 -0.402", "Ga 2.165 -1.457 1.458", "O 0.324 -2.046 1.441", "O 3.086 -2.743 2.393", "N 2.307 0.325 2.001", "Ga -0.423 1.435 0.987", "O 0.372 2.669 2.069", "O -1.893 2.423 0.166", "O -1.250 -0.057 1.710", "O 0.016 1.415 -2.875", "P 0.304 0.312 -1.892", "O -0.990 -0.649 -1.774", "O 1.440 -0.623 -2.263", "O 0.578 0.869 -0.464", "O -0.485 -3.160 -0.783", "O -3.330 0.532 -1.075", "O -0.980 3.677 -1.902", "H 2.137 -1.240 -1.189", "H -0.340 -1.276 1.580", "H -1.557 3.003 -0.603", "H 2.700 -3.623 2.269", "H 2.834 0.397 2.874", "H 1.162 2.212 2.409", "H -1.848 -0.203 -1.549", "H 0.028 -2.538 0.611", "H -1.523 0.077 2.630", "H -2.533 1.784 -0.255", "H 2.817 0.876 1.307", "H -3.880 -0.031 -0.506", "H -1.299 -3.677 -0.687", "H -0.756 -2.318 -1.219", "H 2.843 -2.623 -0.653", "H -3.908 0.807 -1.806", "H -0.250 4.280 -1.695", "H -0.555 2.868 -2.311"], "the products' complex": ["O -0.525 2.163 -1.460", "Ga 1.048 1.398 -2.117", "O 2.230 2.423 -0.729", "O 1.911 2.187 -3.543", "N 1.949 -0.238 -1.401", "Ga -1.260 -1.115 0.283", "O -1.405 -1.439 -1.542", "O -2.042 0.747 0.089", "O -2.464 -1.684 1.579", "O -0.659 1.524 2.168", "P 0.609 0.710 1.999", "O 1.860 1.482 1.647", "O 0.937 -0.059 3.368", "O 0.373 -0.430 0.939", "O -1.059 -1.747 3.893", "O -0.159 0.091 -3.208", "O -0.271 -3.030 0.490", "H -0.331 2.901 -0.864", "H 2.083 3.382 -0.720", "H -1.514 1.263 -0.611", "H 1.553 1.877 -4.387", "H 2.953 -0.085 -1.274", "H -1.156 -2.348 -1.766", "H 2.074 2.097 0.226", "H -3.189 -1.048 1.677", "H -1.627 -1.724 3.073", "H -1.711 1.176 0.936", "H 1.832 -1.052 -2.010", "H 0.196 -0.684 3.629", "H 1.537 -0.464 -0.477", "H -1.635 -1.444 4.612", "H -0.817 0.559 -3.747", "H -0.690 -0.512 -2.575", "H 0.240 -3.081 1.315", "H -0.871 -3.794 0.510"]}, "run_times": ["search by a learned potential (OrbMol-v2) plus a model of solvation (35 atoms): 1,232 s on 32 vCPUs (AMD EPYC).", "convergence of saddles, with the descents to their ends, by B3LYP-D4 in C-PCM water, in PySCF, 3 runs (35 atoms): 884 to 2,051 s each on 16 vCPUs (AMD EPYC).", "relaxation of the lowest candidates by B3LYP-D4 in C-PCM water, in PySCF, 4 runs (35 atoms): 182 to 1,032 s each on 16 vCPUs (AMD EPYC, Intel Xeon).", "search by a learned potential (OrbMol-v2) plus a model of solvation, 11 runs (11 to 35 atoms): 32 to 1,575 s each on 16 vCPUs (AMD EPYC, Intel Xeon).", "vibrations by B3LYP-D4 in C-PCM water, in PySCF, 10 runs (35 atoms): 856 to 1,388 s each on 32 vCPUs (AMD EPYC, Intel Xeon).", "def2-TZVPD single points in PySCF, in four functionals in SMD water, and in ωB97M-V also in C-PCM and a vacuum, 7 runs (35 atoms): 700 to 1,212 s each on 16 vCPUs (AMD EPYC, Intel Xeon).", "relaxation of the lowest candidates by B3LYP-D4 in C-PCM water, in PySCF, 2 runs (15 to 18 atoms): 242 to 332 s each on 8 vCPUs (AMD EPYC, Intel Xeon).", "vibrations by B3LYP-D4 in C-PCM water, in PySCF, 4 runs (15 to 18 atoms): 212 to 504 s each on 16 vCPUs (AMD EPYC).", "relaxation of the lowest candidates by B3LYP-D4 in C-PCM water, in PySCF, 4 runs (8 to 17 atoms): 66 to 276 s each on 4 vCPUs (AMD EPYC, Intel Xeon).", "def2-TZVPD single points in PySCF, in four functionals in SMD water, and in ωB97M-V also in C-PCM and a vacuum, 6 runs (8 to 18 atoms): 112 to 418 s each on 4 vCPUs (AMD EPYC, Intel Xeon).", "search by a learned potential (OrbMol-v2) plus a model of solvation (8 atoms): 161 s on 4 vCPUs (AMD EPYC).", "vibrations by B3LYP-D4 in C-PCM water, in PySCF, 2 runs (8 to 11 atoms): 79 to 186 s each on 4 vCPUs (AMD EPYC)."]}